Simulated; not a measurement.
{"subject": "Diffusion of one Ir adatom on Rh(111) under 3% of biaxial compression", "series": ["Adatoms on Rh(111) under 3% of biaxial compression, in which the adatom changes", "Ir adatoms on Rh(111), under strain, in which the biaxial strain changes"], "substrate": "The cell has Rh₆₄ and one adatom, in 10.37 × 10.37 Å at 60°, and is 22.1 Å high. It was cut from the fcc crystal (a = 3.780 Å in PBEsol), with close-packed rows along x, and its lowest 32 atoms are held. The clean slab was relaxed in each semilocal method, also from one random shake, which found nothing lower by over 0.02 eV. No other reconstruction was tried, whatever the real face does.", "method": {"PBEsol": "Plane-wave PAW in the DFT code, with a cutoff of 420 eV (the middle of a smooth one), 3 × 3 k-points centred on Γ, Gaussian smearing of 0.15 eV extrapolated to zero, and a dipole correction. Sites and saddles were run without spin, unless a test of each found a lower magnetic state. Each site and saddle is converged to 0.03 eV/Å on DFT's own forces, and each saddle's DFT curvature along its path is negative or nearly zero, unless a doubt says otherwise. Forces had an SCF tolerance of 1e-6 eV an atom, which is looser than the default. Each energy had the default, and the program's search for lower electronic states. In a magnetic slab that search keeps the order of the slab's moments.", "r²SCAN+rVV10": "Converged in the same way at its own lattice constant (+0.2%), with a cutoff of 570 eV. Its points began at PBEsol's, and it had no search of its own for other sites or paths.", "RPBE": "Converged in the same way at its own lattice constant (+1.9%), with a cutoff of 420 eV. Its points began at PBEsol's, and it had no search of its own for other sites or paths.", "search": "The learned potential PET-MAD-S v1.6.0, corrected to this case's 11 PBEsol points, proposed the structures. From 6 unlike places it found 2 sites and traced 2 paths between sites, and 4 exchanges with one surface atom, of which DFT followed the lowest if it came within about 0.6 eV of the hops. Every energy here is DFT's, but which sites a saddle joins, and the stability of each point in other directions, rest on that corrected potential. An exchange that DFT didn't follow can still end far below the adatom's lowest site.", "left_out": "The energies have no zero-point or thermal part, and no spin–orbit coupling. The cell is neutral, and the surface has no defects but those named."}, "known_errors": ["No measurement on a strained, capped, alloyed or partly covered metal was compared. Against 87 measured barriers on flat faces, mostly of metals, r²SCAN+rVV10's median error is 26% (0.08 eV), more often too high than too low, which misses our mark of 20%. Between cases that share an adatom or a substrate and differ by over 0.1 eV, it has the right order in 169 of 186 pairs, with a mean error of 47% of the mean difference. The measurements have errors too, and those of different laboratories sometimes differ severalfold. On the 67 that all three have, the median errors are 25% in r²SCAN+rVV10, 26% in PBEsol and 19% in RPBE.", "Against 26 measured adsorption energies of metal atoms, nearly all on metals, r²SCAN+rVV10's median error is 26% (0.53 eV; always guessing the measured median gives 15%), and it binds too strongly in 21. That misses our mark of 10%.", "A harder search from other starts, begun on another potential, was made for 24 random cases of this sort. It changed none of 31 barriers by over 0.03 eV, and 2 more had a value in only one of the searches. Rearranged structures are only met by chance, and it met one over 0.1 eV below the usual search's lowest in 1 of those cases. In one its lowest site was 1.6 eV (20%) higher.", "In 15 random cases on flat metals, two more layers with a finer k-mesh and more vacuum changed barriers by a mean of 0.01 eV (2% of their mean size) and at most 0.03 eV, and adsorption energies by a mean of 0.04 eV (1% or less of their mean size) and at most 0.14 eV. In 1 case the larger cell gave no barrier. In one more the two cells' lowest sites were unlike structures, 2.8 eV apart.", "In 11 random cases on flat metals, a wider cell changed barriers by a mean of 0.01 eV (3% of their mean size) and at most 0.07 eV, and adsorption energies by a mean of 0.04 eV (1% of their mean size) and at most 0.11 eV. In one more the two cells' lowest sites were unlike structures, 1.1 eV apart."], "meanings": "An adsorption energy is from the clean slab and the free atom, and is negative where the atom binds. A barrier for hopping is the highest saddle on the lowest route that was found from the adatom's lowest site to a copy of it, less that site's energy. A structure counts as rearranged, and not as a site, if an atom of the slab has left its place, or if the adatom lies over 2 Å below where it would touch the slab from above (by covalent radii).", "doubts": ["Some of these results are doubtful; see the notes after them."], "energies_eV": {"barrier for hopping, in the easiest direction": {"PBEsol": 0.224, "r²SCAN+rVV10": 0.181, "RPBE": 0.205}, "adsorption energy": {"PBEsol": -5.749, "r²SCAN+rVV10": -5.051, "RPBE": -4.381}}, "agreement_between_methods": ["The barrier for hopping spans 0.043 eV among these 3 methods, or 21% of their mean size.", "The adsorption energy spans 1.368 eV among these 3 methods, or 27% of their mean size.", "They agree on the sign of each energy that more than one of them gives."], "rates_per_second": {"about": "At 25, 100, 250 and 400 °C, for crossing one copy of that saddle from the site that its barrier counts from, by transition-state theory with no tunnelling or recrossing. Every method takes PBEsol's prefactors, which treat the adatom alone, on a held slab, as a quantum harmonic oscillator. The prefactors haven't been checked against measurements, and an error of 0.1 eV in a barrier changes a rate 49-fold at 25 °C and 5.6-fold at 400 °C.", "hopping, in the easiest direction": {"prefactor": "1.8e12, 1.8e12, 1.8e12, 1.8e12 (from vibrations of 2.3, 2.3 and 5.0 THz at the site, and 2.8 and 5.0 THz across the saddle)", "PBEsol": "3.0e8, 1.7e9, 1.3e10, 3.9e10", "r²SCAN+rVV10": "1.6e9, 6.6e9, 3.3e10, 8.1e10", "RPBE": "6.3e8, 3.1e9, 1.9e10, 5.4e10", "fastest_over_slowest": "5.3, 3.8, 2.6, 2.1"}}, "routes_in_PBEsol": {"barrier for hopping, in the easiest direction": "Routes of this height span the whole plane. On the corrected potential one of them has 2 moves, of 1.5 and 1.5 Å, and advances by (-2.6, 0.0) Å."}, "sites_and_saddles_in_PBEsol": {"lowest site": {"place": "an fcc hollow (above no atom of the second layer)", "nearest_neighbours_A": "3 Rh at 2.43", "height_over_the_clean_slab's_outermost_atom_A": 1.96, "most_displaced_atom_of_the_slab": "Rh, by 0.08 Å", "adatom's_Bader_charge_e": -0.1, "adatom's_Hirshfeld_moment_muB": 0.0, "change_in_the_work_function_eV": -0.47, "atoms_around_the_adatom_A": "Ir 0.00 0.00 0.00; Rh -1.33 -0.77 -1.89; Rh 0.00 1.53 -1.89; Rh 1.33 -0.77 -1.89; Rh 2.61 1.51 -1.95; Rh 0.00 -3.01 -1.95; Rh -2.61 1.51 -1.95"}, "saddle of the hop": {"energy_over_the_lowest_site_eV": 0.224, "place": "a bridge", "nearest_neighbours_A": "2 Rh at 2.38, 1 Rh at 2.81", "height_over_the_clean_slab's_outermost_atom_A": 1.92, "most_displaced_atom_of_the_slab": "Rh, by 0.14 Å", "adatom's_Bader_charge_e": -0.11, "adatom's_Hirshfeld_moment_muB": 0.0, "change_in_the_work_function_eV": -0.44, "adatom's_rough_share_of_the_motion_along_the_path": 0.92, "atoms_around_the_adatom_A": "Ir 0.00 0.00 0.00; Rh -1.37 0.05 -1.95; Rh 1.37 0.05 -1.95; Rh 0.00 -2.17 -1.79; Rh 0.00 2.25 -1.79; Rh -2.61 -2.22 -1.92; Rh 2.61 -2.22 -1.92; Rh -2.61 2.30 -1.92; Rh 2.61 2.30 -1.92; Rh 0.00 -0.72 -4.13"}, "other site 1": {"energy_over_the_lowest_site_eV": 0.072, "place": "an hcp hollow (above an atom of the second layer)", "nearest_neighbours_A": "3 Rh at 2.43", "height_over_the_clean_slab's_outermost_atom_A": 1.93, "most_displaced_atom_of_the_slab": "Rh, by 0.07 Å", "adatom's_Bader_charge_e": -0.1, "adatom's_Hirshfeld_moment_muB": 0.0, "change_in_the_work_function_eV": -0.47, "atoms_around_the_adatom_A": "Ir 0.00 0.00 0.00; Rh -1.34 0.77 -1.87; Rh 0.00 -1.55 -1.88; Rh 1.34 0.77 -1.88; Rh 2.61 -1.50 -1.92; Rh -2.61 -1.50 -1.92; Rh 0.00 3.01 -1.92; Rh 0.00 0.00 -4.13"}}, "clean_surface": {"work_function_eV": {"PBEsol": 5.37, "r²SCAN+rVV10": 5.32, "RPBE": 5.04}, "top_layer's_d_band_centre_from_the_Fermi_level_eV": {"PBEsol": {"Rh": -2.06}}, "largest_Hirshfeld_moment_of_an_atom_muB": {"PBEsol": 0.0, "r²SCAN+rVV10": 0.25, "RPBE": 0.0}}, "free_atom": {"moment_muB": {"PBEsol": 3.0, "r²SCAN+rVV10": 3.0, "RPBE": 3.0}}, "notes_on_the_results": {"doubts": ["For the lowest site, the program warned in r²SCAN+rVV10 that it couldn't confirm the electronic state as the lowest.", "The methods give the adatom unlike spins at its lowest site, with 0.0 μB in PBEsol, 1.1 μB in r²SCAN+rVV10 and 0.0 μB in RPBE.", "The clean slab is magnetic in r²SCAN+rVV10 (up to 0.25 μB on an atom), but not in PBEsol and RPBE. That magnetism may be an error of the functional, which its values then carry."]}, "run_times": ["r²SCAN+rVV10 relaxation of a bulk metal in the DFT code (1 atoms): 9 s on 8 vCPUs (AMD EPYC).", "r²SCAN+rVV10 relaxation of a clean slab (64 atoms): 1,235 s on 16 vCPUs (AMD EPYC).", "PBEsol relaxation of a bulk metal in the DFT code (1 atoms): 8 s on 8 vCPUs (AMD EPYC).", "PBEsol relaxation of a clean slab, 2 runs (64 atoms): 168 to 600 s each on 16 vCPUs (Intel Xeon).", "search for sites and paths on the learned potential PET-MAD-S v1.6.0 (65 atoms): 158 s on 8 vCPUs (Intel Xeon).", "PBEsol single points that steer the search in the DFT code, 2 runs (65 atoms): 129 to 265 s each on 16 vCPUs (AMD EPYC, Intel Xeon).", "search for sites and paths on the learned potential PET-MAD-S v1.6.0, corrected to the DFT points so far, 3 runs (65 atoms): 78 to 230 s each on 8 vCPUs (AMD EPYC, Intel Xeon).", "PBEsol points that settle a minimum, and its search for lower states, in the DFT code, 2 runs (65 atoms): 225 to 446 s each on 16 vCPUs (AMD EPYC, AMD EPYC 9755).", "PBEsol points that settle a saddle, and its search for lower states, in the DFT code (65 atoms): 347 s on 16 vCPUs (AMD EPYC).", "PBEsol single point of a clean slab, with the search for lower states, in the DFT code (64 atoms): 318 s on 16 vCPUs (AMD EPYC).", "PBEsol states of a free atom in the DFT code (1 atoms): 30 s on 8 vCPUs (AMD EPYC).", "PBEsol single points for the adatom's vibrations in the DFT code, 2 runs (65 atoms): 138 to 223 s each on 16 vCPUs (AMD EPYC, Intel Xeon).", "r²SCAN+rVV10 single point of a clean slab, with the search for lower states, in the DFT code (64 atoms): 542 s on 16 vCPUs (AMD EPYC).", "r²SCAN+rVV10 states of a free atom in the DFT code (1 atoms): 242 s on 8 vCPUs (AMD EPYC).", "r²SCAN+rVV10 points that settle a minimum, and its search for lower states, in the DFT code, 2 runs (65 atoms): 1,263 to 8,491 s each on 16 vCPUs (AMD EPYC, Intel Xeon Platinum 8488C).", "r²SCAN+rVV10 points that settle a saddle, and its search for lower states, in the DFT code (65 atoms): 2,559 s on 16 vCPUs (Intel Xeon).", "RPBE relaxation of a bulk metal in the DFT code (1 atoms): 8 s on 8 vCPUs (AMD EPYC).", "RPBE relaxation of a clean slab, 2 runs (64 atoms): 70 to 372 s each on 16 vCPUs (AMD EPYC, Intel Xeon).", "RPBE single point of a clean slab, with the search for lower states, in the DFT code (64 atoms): 419 s on 16 vCPUs (Intel Xeon).", "RPBE states of a free atom in the DFT code (1 atoms): 49 s on 8 vCPUs (AMD EPYC).", "RPBE points that settle a minimum, and its search for lower states, in the DFT code, 2 runs (65 atoms): 554 to 784 s each on 16 vCPUs (AMD EPYC 9755).", "RPBE points that settle a saddle, and its search for lower states, in the DFT code (65 atoms): 876 s on 16 vCPUs (AMD EPYC 9755)."]}